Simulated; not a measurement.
{"material": "amorphous SiO₂/largely crystalline HfO₂ with an oxide layer of 75% Gd and 25% Ra", "family": "dipole layers between amorphous silica and largely crystalline hafnia", "design": {"dopant": "Gd", "codopant": "Ra", "share": 25}, "added_cations_1e14_per_cm2": {"Gd": 5.44, "Ra": 1.81}, "method": "Learned potentials made this structure. NEP89 quenched the two films, and PET-MAD relaxed them, and then, with every mass set to 25 u, melted the middle of the stack at 5000 K, held it at 3200 K for 4.5 ps, cooled it to 1400 K in 9 ps and then to 100 K, and relaxed it. r²SCAN in VASP at 420 eV (PAW, Γ point, dipole correction) then relaxed it for up to 12 steps, towards 0.12 eV/Å. Atoms tagged 0 stayed where the potentials put them, and those tagged 2 moved as one body. A threshold shift is the vacuum step of a blank, which is the same stack with a layer of HfO₂, less this stack's. The learned potential is poor for open 4f shells, so it melted Y in place of Gd, and only the DFT relaxation tells the two apart. There Gd is trivalent, with its 4f electrons held in the core, so their levels are left out of the gap. Our DFT code has no PAW file of Eu, Gd or Yb with 4f in the core, so VASP calculated these cells. The undoped ones are our DFT code's.", "check_against_measurements": "This method missed its check: for six elements, differences between mean shifts were 0.32 V off, where 0.25 was allowed and predicting no change gives 0.44. That supports a large change's direction, and not its size. The other quantities are unchecked. Measured with Gd alone, in other stacks: about −0.35 V from a cap of unknown dose, though +0.11 V without the gate's silicon overlayer (Caraveo-Frescas et al., Applied Physics Letters, 2012). No measured shift was compared for Ra.", "limits": "There is no silicon channel, gate metal or fixed charge, and the layer was put at the interface by hand. The potentials have no explicit long-range electrostatics. PET-MAD's energies favour large dipoles more than r²SCAN's do, so it probably exaggerates differences between layers. The slab's free faces can set its gap. The melt's height is fixed by an assumed volume for each oxide, which the added thickness mostly repeats.", "note": "This is one small glass. Its step scatters from glass to glass by 0.6 to 1.2 V, depending on the layer, so only the mean of many is a prediction. A state's shares are of its weight inside VASP's PAW spheres, and another division would give other shares.", "zero_of_the_shifts": "The blank only adds HfO₂ to HfO₂, which should shift nothing, yet its vacuum step lies 0.26 ± 0.05 V from that of the stack with no layer, for an unknown cause. So the zero of these shifts is unsure by about that much, and those from the blank were mostly more negative than the measured ones.", "threshold_shift_of_all_cells_V": {"mean": -0.665, "standard_error": 0.073, "cells": 128, "mean_from_the_stack_with_no_layer": -0.4}, "r2SCAN": {"vacuum_step_hafnia_less_silica_eV": -0.896, "slab_gap_eV": 4.236, "highest_filled_state_shares": {"Si": 0.0, "O": 0.94, "Hf": 0.06, "Gd": 0.0, "Ra": 0.0}, "lowest_empty_state_shares": {"Si": 0.02, "O": 0.22, "Hf": 0.13, "Gd": 0.63, "Ra": 0.01}, "threshold_shift_V": -0.888, "largest_force_left_eV_per_angstrom": 0.105, "dopants": {"Gd": {"effective_coordination_number": 4.65, "oxygen_bond_angstrom": 2.254, "share_of_its_oxygens_on_Si": 0.5, "share_of_its_oxygens_on_Hf": 0.58}, "Ra": {"effective_coordination_number": 7.02, "oxygen_bond_angstrom": 2.839, "share_of_its_oxygens_on_Si": 0.18, "share_of_its_oxygens_on_Hf": 0.82}}, "Si_O_Si_bridges": 44, "oxygens_on_one_Si": 9, "O_O_bonds": 0}, "structure_from_the_learned_potentials": {"cell_angstrom": [10.5, 10.5, 30.0], "elements": "Si Si Si O O Si O Si O O O O O Si O Si O Si O O O Si O O Si O O O O O Si Si Si O Si Si O Si O O O O Si O Si O O O O O Si Si O O O Si Si O O O Si O O Si O O O O O O O O O O Hf O Hf Hf Hf O O Hf O O O O O O Hf Hf O Hf Hf O O Hf Hf O O Hf Hf Hf O O O Hf O Hf O Hf Hf O O O O O Hf O O Hf O O O O O O O O O O Hf O O O O O Hf O O Hf O O O Hf O Gd Gd O O Ra Ra O O O Gd O Gd Gd O O O Gd O", "tags": "0111111110000101010111011111001000110011111001111100000000010000100101112111222211211221122121221212212121112212111211221111212112112221212222211111111111111111111", "positions_angstrom": [[6.223, 4.49, 6.739], [6.349, 4.487, 9.77], [8.334, 2.551, 10.944], [4.949, 5.127, 12.924], [9.677, 4.561, 14.39], [1.841, 4.356, 11.124], [1.043, 4.72, 9.772], [9.76, 4.338, 12.828], [0.856, 4.306, 12.416], [4.187, 0.811, 6.089], [7.568, 8.087, 6.191], [6.368, 3.982, 8.267], [7.666, 4.291, 5.992], [8.358, 6.925, 12.566], [9.73, 7.758, 7.672], [2.858, 1.37, 11.271], [4.166, 2.169, 8.283], [6.011, 5.421, 14.156], [9.373, 4.705, 7.926], [6.421, 4.135, 14.989], [2.647, 2.963, 11.14], [4.581, 7.85, 14.805], [4.89, 8.663, 6.544], [5.219, 6.374, 15.248], [0.117, 8.764, 13.32], [7.076, 5.887, 9.941], [9.129, 8.046, 13.466], [6.308, 9.338, 10.588], [3.679, 10.112, 8.382], [10.27, 10.38, 7.399], [7.268, 10.325, 9.675], [9.988, 9.17, 8.413], [6.169, 7.696, 7.0], [6.127, 0.39, 8.564], [6.62, 7.483, 10.202], [4.486, 5.714, 11.466], [9.416, 6.224, 5.642], [9.2, 7.764, 6.137], [9.5, 3.107, 9.993], [2.837, 5.601, 11.552], [4.972, 9.297, 17.588], [0.355, 9.238, 11.768], [1.459, 9.498, 10.555], [8.571, 9.499, 9.09], [10.389, 3.931, 8.938], [5.169, 7.154, 11.059], [7.929, 1.009, 10.621], [6.972, 3.377, 10.76], [2.845, 8.836, 10.938], [0.119, 10.008, 14.438], [9.216, 4.729, 6.296], [3.746, 9.859, 6.762], [6.428, 7.874, 8.623], [5.076, 3.48, 6.134], [2.205, 9.547, 6.222], [0.645, 10.102, 6.066], [0.906, 2.618, 6.397], [0.977, 9.071, 9.033], [0.717, 1.18, 5.594], [4.815, 4.68, 10.283], [3.995, 2.358, 6.663], [5.842, 6.102, 6.701], [2.51, 2.918, 6.271], [4.596, 0.791, 9.045], [4.334, 0.938, 10.626], [0.59, 2.769, 8.017], [10.373, 3.712, 5.72], [1.635, 0.648, 10.513], [10.183, 8.895, 5.371], [7.205, 6.325, 13.543], [3.108, 0.722, 12.726], [7.839, 7.714, 11.292], [9.781, 4.642, 22.807], [7.476, 3.926, 17.571], [1.52, 3.853, 16.458], [3.085, 3.859, 17.636], [1.032, 0.507, 23.1], [6.281, 8.416, 24.197], [2.777, 3.169, 24.199], [6.281, 9.89, 22.808], [3.569, 0.445, 15.927], [8.105, 9.967, 19.044], [6.28, 1.917, 22.614], [0.927, 0.715, 20.871], [6.724, 8.77, 19.805], [4.529, 1.873, 24.572], [1.03, 1.878, 24.572], [4.774, 0.859, 20.928], [6.406, 2.096, 20.407], [9.78, 3.171, 24.199], [2.782, 9.892, 22.813], [9.946, 7.092, 20.547], [6.277, 3.168, 24.199], [0.14, 3.352, 19.565], [1.03, 7.126, 24.573], [9.784, 8.42, 24.201], [9.857, 0.299, 16.29], [2.781, 1.92, 22.614], [5.855, 6.214, 18.62], [4.53, 0.506, 23.099], [4.528, 5.754, 23.092], [4.864, 9.928, 19.522], [6.284, 7.166, 22.61], [4.336, 5.854, 20.961], [8.026, 1.873, 24.57], [2.989, 9.403, 17.081], [5.31, 3.358, 19.474], [1.026, 9.77, 19.385], [8.031, 7.123, 24.566], [1.03, 5.759, 23.096], [6.09, 6.92, 20.389], [1.026, 4.32, 24.626], [1.606, 5.723, 15.923], [2.28, 8.026, 18.678], [9.791, 0.745, 18.66], [4.529, 4.314, 24.62], [9.032, 4.355, 18.776], [1.135, 8.464, 20.914], [9.786, 1.922, 22.616], [2.781, 8.418, 24.199], [8.955, 2.939, 12.43], [8.146, 3.17, 20.276], [0.878, 9.66, 17.169], [8.09, 0.617, 20.877], [8.029, 4.315, 24.622], [8.033, 6.216, 20.922], [9.783, 9.892, 22.812], [9.651, 8.75, 19.445], [2.419, 3.442, 14.708], [6.28, 4.64, 22.807], [2.717, 7.201, 20.492], [1.101, 5.886, 20.917], [4.532, 7.121, 24.566], [2.779, 7.169, 22.612], [9.791, 7.172, 22.613], [5.587, 9.105, 14.618], [8.029, 5.754, 23.095], [9.647, 6.202, 18.79], [2.777, 4.642, 22.81], [8.03, 0.504, 23.099], [4.532, 9.563, 24.624], [8.029, 9.564, 24.625], [1.033, 9.568, 24.629], [9.776, 1.855, 20.484], [0.502, 1.891, 16.003], [8.397, 3.362, 15.683], [5.323, 4.501, 17.596], [1.078, 7.564, 13.765], [2.938, 0.032, 18.925], [10.079, 7.087, 16.353], [2.782, 3.09, 20.19], [8.104, 1.217, 15.709], [4.39, 8.355, 20.599], [10.033, 4.165, 17.038], [6.246, 10.454, 16.246], [3.284, 7.964, 15.75], [4.53, 9.259, 12.038], [2.394, 5.911, 13.979], [8.207, 9.546, 17.055], [6.445, 0.774, 18.738], [9.224, 5.653, 12.047], [2.17, 1.306, 14.609], [3.936, 7.571, 13.339]]}, "structure_after_r2SCAN": {"cell_angstrom": [10.5, 10.5, 30.0], "elements": "Si Si Si O O Si O Si O O O O O Si O Si O Si O O O Si O O Si O O O O O Si Si Si O Si Si O Si O O O O Si O Si O O O O O Si Si O O O Si Si O O O Si O O Si O O O O O O O O O O Hf O Hf Hf Hf O O Hf O O O O O O Hf Hf O Hf Hf O O Hf Hf O O Hf Hf Hf O O O Hf O Hf O Hf Hf O O O O O Hf O O Hf O O O O O O O O O O Hf O O O O O Hf O O Hf O O O Hf O Gd Gd O O Ra Ra O O O Gd O Gd Gd O O O Gd O", "tags": "0111111110000101010111011111001000110011111001111100000000010000100101112111222211211221122121221212212121112212111211221111212112112221212222211111111111111111111", "positions_angstrom": [[6.223, 4.49, 6.739], [6.294, 4.487, 9.772], [8.296, 2.553, 10.923], [5.02, 4.994, 12.831], [9.627, 4.515, 14.392], [1.829, 4.329, 11.158], [1.042, 4.692, 9.791], [9.725, 4.317, 12.827], [0.816, 4.246, 12.425], [4.187, 0.811, 6.089], [7.568, 8.087, 6.191], [6.368, 3.982, 8.267], [7.666, 4.291, 5.992], [8.335, 6.896, 12.551], [9.73, 7.758, 7.672], [2.859, 1.344, 11.304], [4.166, 2.169, 8.283], [6.045, 5.262, 14.078], [9.373, 4.705, 7.926], [6.466, 3.944, 14.846], [2.635, 2.935, 11.177], [4.574, 7.634, 14.752], [4.89, 8.663, 6.544], [5.245, 6.182, 15.193], [0.081, 8.708, 13.352], [7.049, 5.874, 9.944], [9.076, 8.023, 13.463], [6.3, 9.327, 10.582], [3.679, 10.112, 8.382], [10.27, 10.38, 7.399], [7.261, 10.314, 9.675], [9.988, 9.17, 8.413], [6.169, 7.696, 7.0], [6.127, 0.39, 8.564], [6.593, 7.471, 10.203], [4.444, 5.713, 11.482], [9.416, 6.224, 5.642], [9.2, 7.764, 6.137], [9.457, 3.121, 9.971], [2.806, 5.569, 11.6], [4.846, 8.982, 17.564], [0.347, 9.188, 11.798], [1.445, 9.465, 10.582], [8.571, 9.499, 9.09], [10.389, 3.931, 8.938], [5.145, 7.146, 11.047], [7.914, 1.005, 10.614], [6.918, 3.362, 10.749], [2.835, 8.807, 10.963], [0.109, 9.938, 14.468], [9.216, 4.729, 6.296], [3.746, 9.859, 6.762], [6.428, 7.874, 8.623], [5.076, 3.48, 6.134], [2.205, 9.547, 6.222], [0.645, 10.102, 6.066], [0.906, 2.618, 6.397], [0.977, 9.071, 9.033], [0.717, 1.18, 5.594], [4.754, 4.715, 10.238], [3.995, 2.358, 6.663], [5.842, 6.102, 6.701], [2.51, 2.918, 6.271], [4.596, 0.791, 9.045], [4.322, 0.935, 10.621], [0.59, 2.769, 8.017], [10.373, 3.712, 5.72], [1.622, 0.616, 10.563], [10.183, 8.895, 5.371], [7.209, 6.25, 13.528], [3.123, 0.69, 12.754], [7.815, 7.698, 11.285], [9.702, 4.326, 22.767], [7.377, 3.569, 17.531], [1.386, 3.73, 16.542], [2.967, 3.701, 17.68], [0.954, 0.191, 23.06], [6.202, 8.099, 24.157], [2.698, 2.852, 24.159], [6.202, 9.573, 22.768], [3.371, 0.135, 15.935], [8.01, 9.643, 19.069], [6.202, 1.6, 22.574], [0.808, 0.406, 20.83], [6.631, 8.452, 19.794], [4.45, 1.556, 24.532], [0.952, 1.561, 24.532], [4.693, 0.513, 20.908], [6.298, 1.752, 20.379], [9.702, 2.854, 24.16], [2.704, 9.576, 22.774], [9.881, 6.782, 20.515], [6.199, 2.851, 24.159], [-0.009, 3.075, 19.534], [0.952, 6.809, 24.533], [9.705, 8.104, 24.161], [9.783, 0.096, 16.418], [2.702, 1.603, 22.574], [5.897, 5.923, 18.61], [4.452, 0.189, 23.059], [4.45, 5.437, 23.053], [4.748, 9.593, 19.498], [6.205, 6.849, 22.57], [4.278, 5.531, 20.923], [7.948, 1.556, 24.53], [2.87, 9.053, 17.052], [5.222, 3.022, 19.457], [0.968, 9.446, 19.392], [7.953, 6.806, 24.526], [0.951, 5.442, 23.056], [6.022, 6.617, 20.391], [0.948, 4.003, 24.586], [1.416, 5.6, 16.057], [2.248, 7.701, 18.664], [9.637, 0.482, 18.612], [4.451, 3.997, 24.58], [8.882, 4.086, 18.776], [1.094, 8.133, 20.881], [9.708, 1.605, 22.576], [2.703, 8.101, 24.159], [8.909, 2.929, 12.414], [8.019, 2.825, 20.225], [0.782, 9.371, 17.208], [8.002, 0.3, 20.858], [7.95, 3.998, 24.582], [7.96, 5.876, 20.91], [9.704, 9.576, 22.772], [9.566, 8.493, 19.515], [2.25, 3.328, 14.799], [6.201, 4.323, 22.767], [2.651, 6.856, 20.46], [1.022, 5.57, 20.886], [4.454, 6.804, 24.526], [2.701, 6.853, 22.572], [9.713, 6.855, 22.573], [5.534, 8.925, 14.599], [7.951, 5.438, 23.055], [9.504, 5.941, 18.782], [2.699, 4.325, 22.771], [7.952, 0.187, 23.059], [4.454, 9.246, 24.584], [7.951, 9.248, 24.585], [0.954, 9.251, 24.589], [9.668, 1.561, 20.44], [0.352, 1.725, 16.105], [8.383, 3.104, 15.622], [5.232, 4.214, 17.607], [1.003, 7.484, 13.807], [2.852, -0.308, 18.901], [9.679, 6.825, 16.276], [2.671, 2.82, 20.206], [8.061, 0.941, 15.712], [4.313, 8.02, 20.577], [9.883, 3.989, 17.052], [6.188, 10.23, 16.295], [3.253, 7.657, 15.678], [4.536, 9.22, 12.098], [2.285, 5.824, 14.135], [8.122, 9.264, 17.077], [6.336, 0.429, 18.724], [9.226, 5.64, 12.03], [2.024, 1.143, 14.637], [3.938, 7.381, 13.277]]}, "run_times": ["melt and quench of 2 cells with the learned potential PET-MAD, 64 runs (163 atoms): 2,218 to 5,334 s each on 4 vCPUs (AMD EPYC, Intel Xeon).", "r²SCAN relaxation in VASP, 128 runs (163 atoms): 1,166 to 4,806 s each on 16 vCPUs (AMD EPYC, Intel Xeon).", "HSE06 single point in VASP, 4 runs (163 atoms): 1,309 to 2,585 s each on 16 vCPUs (AMD EPYC, Intel Xeon)."]}